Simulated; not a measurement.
{"series": "Ca on As's site in different crystals", "what_changes": "the host, in order of its band gap", "about": "These values are gathered from the members' own records, and the series may have further members that aren't given here. A pair of members is compared in the methods that have both. The methods disagree on it if two put it in opposite orders, each by more than any stated margin, and it's otherwise too close to tell if one is within that margin. Signs are counted likewise. A percentage is null where the mean size is within the margin. Agreement between methods doesn't show that they're right.", "quantities": [{"quantity": "the donor level, at which it stops being positive, in eV below the conduction-band bottom", "methods_and_checks": ["Each member is one guest atom in a supercell at one k-point, corrected for the cell's size, and usually by a larger cell in r²SCAN, which in narrow gaps has four. With VASP its structures were searched for in PBEsol and relaxed in r²SCAN, with rVV10 where that is named. The hybrids HSE06 and DD-RSH-CAM, in our DFT code, start mainly from those and from each other's, and r²SCAN's levels are set against HSE06's band edges, so the three aren't independent. Spin–orbit coupling is left out. Where an element has several sites, members may be on different ones. A value that isn't settled is left out, and the members' own records have further doubts. On 104 measured levels r²SCAN was 14% of the gap off on average, which passed our mark. It missed on 3d metals on a site and in Ge. On 105 measured levels HSE06 was 13% of the gap off on average, which passed our mark. It missed on 3d metals on a site, on interstitials and in Ge. On 98 measured levels DD-RSH-CAM was 16% of the gap off on average, which passed our mark. It missed on 3d metals on a site, on interstitials, in Ge, on single acceptors, on interstitial hydrogen and on 3d metals. The tests of the method as it's run here weren't blind: the calculation, and our rules for which values count, were refined after results on those cases had been seen, though nothing was fitted to them. In earlier blind tests against measurement, all three passed our mark on hydrogen and missed it on single donors, and r²SCAN passed it on 3d metals and missed it on single acceptors. A level in the gap is never negative, so the tally of signs says nothing here."], "members": [{"member": "As2Te3 (C2/m)", "note": "It is (+1/−1) in r²SCAN+rVV10 and HSE06. None was found in DD-RSH-CAM.", "r²SCAN+rVV10": 0.72, "HSE06": 0.7}, {"member": "As2Se3 (C2/m)", "note": "None is counted, though there may be one, in r²SCAN+rVV10 and DD-RSH-CAM. It isn't settled in HSE06."}, {"member": "As2Se3 (P2_1/c)", "note": "It is (+1/−1) in each method.", "r²SCAN+rVV10": 1.24, "HSE06": 1.13, "DD-RSH-CAM": 1.19}], "agreement": {"margin": 0.05, "all methods": {"on_each_member's_sign": {"agree": 2, "disagree": 0}, "on_each_pair's_order": {"agree": 1, "disagree": 0}}, "HSE06 against r²SCAN+rVV10": {"on_each_member's_sign": {"agree": 2, "disagree": 0}, "on_each_pair's_order": {"agree": 1, "disagree": 0}, "mean_difference": -0.065, "mean_absolute_difference_as_percent_of_the_mean_size": 6.6, "mean_absolute_difference_in_changes_between_members_as_percent_of_their_mean_size": 17.3}}}, {"quantity": "the acceptor level, at which it turns negative, in eV above the valence-band top", "methods_and_checks": ["Each member is one guest atom in a supercell at one k-point, corrected for the cell's size, and usually by a larger cell in r²SCAN, which in narrow gaps has four. With VASP its structures were searched for in PBEsol and relaxed in r²SCAN, with rVV10 where that is named. The hybrids HSE06 and DD-RSH-CAM, in our DFT code, start mainly from those and from each other's, and r²SCAN's levels are set against HSE06's band edges, so the three aren't independent. Spin–orbit coupling is left out. Where an element has several sites, members may be on different ones. A value that isn't settled is left out, and the members' own records have further doubts. On 104 measured levels r²SCAN was 14% of the gap off on average, which passed our mark. It missed on 3d metals on a site and in Ge. On 105 measured levels HSE06 was 13% of the gap off on average, which passed our mark. It missed on 3d metals on a site, on interstitials and in Ge. On 98 measured levels DD-RSH-CAM was 16% of the gap off on average, which passed our mark. It missed on 3d metals on a site, on interstitials, in Ge, on single acceptors, on interstitial hydrogen and on 3d metals. The tests of the method as it's run here weren't blind: the calculation, and our rules for which values count, were refined after results on those cases had been seen, though nothing was fitted to them. In earlier blind tests against measurement, all three passed our mark on hydrogen and missed it on single donors, and r²SCAN passed it on 3d metals and missed it on single acceptors. A level in the gap is never negative, so the tally of signs says nothing here."], "members": [{"member": "As2Te3 (C2/m)", "note": "It is (+1/−1) in r²SCAN+rVV10 and HSE06. A hydrogen-like model gives it in DD-RSH-CAM.", "r²SCAN+rVV10": 0.04, "HSE06": 0.03, "DD-RSH-CAM": 0.0}, {"member": "As2Se3 (C2/m)", "note": "A hydrogen-like model gives it in r²SCAN+rVV10 and DD-RSH-CAM. It isn't settled in HSE06.", "r²SCAN+rVV10": 0.0, "DD-RSH-CAM": 0.0}, {"member": "As2Se3 (P2_1/c)", "note": "It is (+1/−1) in each method.", "r²SCAN+rVV10": 0.76, "HSE06": 0.91, "DD-RSH-CAM": 0.97}], "agreement": {"margin": 0.05, "all methods": {"on_each_member's_sign": {"agree": 1, "disagree": 0, "too_close_to_tell": 2}, "on_each_pair's_order": {"agree": 2, "disagree": 0, "too_close_to_tell": 1}}, "DD-RSH-CAM against r²SCAN+rVV10": {"on_each_member's_sign": {"agree": 1, "disagree": 0, "too_close_to_tell": 2}, "on_each_pair's_order": {"agree": 2, "disagree": 0, "too_close_to_tell": 1}, "mean_difference": 0.0567, "mean_absolute_difference_as_percent_of_the_mean_size": 31.2, "mean_absolute_difference_in_changes_between_members_as_percent_of_their_mean_size": 32.9}, "HSE06 against r²SCAN+rVV10": {"on_each_member's_sign": {"agree": 1, "disagree": 0, "too_close_to_tell": 1}, "on_each_pair's_order": {"agree": 1, "disagree": 0}, "mean_difference": 0.07, "mean_absolute_difference_as_percent_of_the_mean_size": 20.0, "mean_absolute_difference_in_changes_between_members_as_percent_of_their_mean_size": 22.2}}}, {"quantity": "formation energy from the elements at 0 K, with the Fermi level in mid-gap, in eV", "methods_and_checks": ["The guest comes from its element at 0 K, and any atom that it replaces returns to its own, so no compound limits their chemical potentials. The Fermi level is in the middle of HSE06's gap, and each method has its own lowest charge there. The elements have r²SCAN's structures and magnetic orders in each method, but for weak moments and moves worth under 0.05 eV, and any change that r²SCAN found in a larger supercell is added in each. Unless it's noted otherwise, the r²SCAN and rev-vdW-DF2 values are VASP's, shifted by our DFT code's difference from it on single points in r²SCAN. The HSE06 value comes from the same code and supercells as its levels, with no dispersion forces. The rev-vdW-DF2 value comes from single points in VASP on r²SCAN's structures and spins, at each charge within 0.5 eV of the lowest in r²SCAN. HSE06's and rev-vdW-DF2's formation energies haven't been checked against measurements."], "members": [{"member": "As2Te3 (C2/m)", "r²SCAN+rVV10": -3.05, "HSE06": -2.97, "rev-vdW-DF2": -2.65}, {"member": "As2Se3 (C2/m)", "r²SCAN+rVV10": -3.83, "rev-vdW-DF2": -3.27}, {"member": "As2Se3 (P2_1/c)", "r²SCAN+rVV10": -3.05, "HSE06": -2.74, "rev-vdW-DF2": -2.76}], "agreement": {"margin": 0.1, "all methods": {"on_each_member's_sign": {"agree": 3, "disagree": 0}, "on_each_pair's_order": {"agree": 2, "disagree": 1}}, "rev-vdW-DF2 against r²SCAN+rVV10": {"on_each_member's_sign": {"agree": 3, "disagree": 0}, "on_each_pair's_order": {"agree": 2, "disagree": 0, "too_close_to_tell": 1}, "mean_difference": 0.417, "mean_absolute_difference_as_percent_of_the_mean_size": 12.6, "mean_absolute_difference_in_changes_between_members_as_percent_of_their_mean_size": 34.6}, "HSE06 against r²SCAN+rVV10": {"on_each_member's_sign": {"agree": 2, "disagree": 0}, "on_each_pair's_order": {"agree": 0, "disagree": 0, "too_close_to_tell": 1}, "mean_difference": 0.195, "mean_absolute_difference_as_percent_of_the_mean_size": 6.4, "mean_absolute_difference_in_changes_between_members_as_percent_of_their_mean_size": null}}}]}